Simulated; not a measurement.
{"formula": "CrAl7", "space_group": "Fm-3m", "property": "Bader charges", "method": {"name": "r²SCAN, with Bader's analysis of the density", "program": "our DFT code", "known_error": "In our tests on over 100 crystals, our DFT code's and VASP's mean charges of an element differed by 0.01 e in the median, and by about 0.3 e at most, in perchlorates, where our DFT code's match a calculation with all the electrons."}, "notes": ["Sites are numbered by element in the order of the structure's list, and are given only where an element's atoms differ by 0.05 e or more.", "A Bader charge is not an oxidation state: in a salt it's usually smaller, and in an alloy it also counts how the atoms share the space.", "Our own script averages the atoms' charges, and gives any maximum of the density on a bond between two like atoms of a non-metal or metalloid to those atoms.", "Electrons between the atoms, as in an electride, count as an atom's unless the density has a maximum there.", "The remaining notes are on the crystal's structure and ground state.", "r²SCAN puts the magnetic metals Cr, Fe and Co too low in energy beside many of their compounds, so one that has been made can seem unstable, most of all where that element is among its competing phases.", "r²SCAN can give a metal moments that are too large, or that the real one lacks, and can choose the wrong order."], "structure": {"cell": {"a": 7.925}, "sites": [["Cr", "4a", 0, 0, 0], ["Al", "4b", 0.5, 0.5, 0.5], ["Al", "24d", 0, 0.25, 0.25]], "relaxed_in": "r²SCAN", "starting_structure": "a calculated one from the Alexandria database"}, "values": {"mean_charges_e": {"Cr": -0.01, "Al": 0.0}, "charges_of_unlike_sites_e": {"Al1": -0.08, "Al2": 0.02}, "mean_basin_volumes_Å3": {"Cr": 15.3, "Al": 15.6}}, "ground_state": {"method": "r²SCAN", "program": "our DFT code", "energy_above_hull_meV_per_atom": 43, "magnetic_order": "ferromagnetic"}, "run_times": {"this_property": ["Our DFT code, r²SCAN single point with Bader charges (8 atoms, 9×9×9 k-mesh, spin-polarised): 18 s on 4 vCPUs (AMD EPYC)."]}}